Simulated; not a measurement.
{"formula": "MoN", "space_group": "P6_3mc", "property": "relaxed structure and ground state", "method": {"name": "revPBE", "program": "dft", "in_general": "The crystal is relaxed with density functional theory in a plane-wave PAW code, using revPBE, a GGA functional, with spin. DFT starts from a learned potential's guess (PET-MAD or PET-OMat) where that lies near the starting structure, and from the starting structure too where the guess goes far. A few collinear magnetic orders are tried wherever a moment survives, and the relaxation keeps the starting symmetry unless such an order lowers it. All this is at 0 K, for perfectly ordered crystals, without zero-point energy, spin–orbit coupling, a Hubbard U or long-range dispersion forces."}, "structure": {"cell": {"a": 5.767, "c": 5.679}, "sites": [["Mo", "2a", 0, 0, 0], ["Mo", "6c", 0.4878, 0.5122, 0.0094], ["N", "2b", "1/3", "2/3", 0.7373], ["N", "6c", 0.1664, 0.8336, 0.2639]], "relaxed_in": "revPBE", "starting_structure": "a measured one from the Crystallography Open Database", "before_relaxation": {"space_group": "P6_3mc", "cell": {"a": 5.737, "c": 5.619}, "sites": [["Mo", "2a", 0, 0, 0], ["Mo", "6c", 0.4885, 0.5115, 0], ["N", "2b", "1/3", "2/3", 0.73], ["N", "6c", 0.1676, 0.8324, 0.2575]]}}, "values": {"volume_Å3_per_atom": 10.22, "density_g_per_cm3": 8.93, "formation_energy_eV_per_atom": -0.251, "band_gap_eV": 0.0, "magnetic_order": "none"}, "measured": ["Measured at an unlisted temperature: a = 5.737 Å and c = 5.619 Å (Bull et al., Journal of Solid State Chemistry 177, 1488, 2004; COD 1532798). The relaxed volume is 2.1% larger. In the measured cell, the relaxed fractional coordinates put every atom within 0.04 Å of its measured place."], "notes_on_the_results": {"notes": ["Relaxed MoN: space group P6_3mc, 16 atoms in the primitive cell, 10.22 Å³ per atom, 8.93 g/cm³", "Neighbours: Mo1 has 6 N (3 at 2.14 and 3 at 2.24 Å) and 8 Mo (2 at 2.84 and 6 at 2.89 Å) [MoN₆ octahedron, angles 80 to 98°]. Mo2 has 6 N at 2.16 to 2.22 Å and 8 Mo at 2.67 to 3.09 Å [MoN₆ octahedron, angles 81 to 104°]. N1 has 6 Mo (3 at 2.18 and 3 at 2.21 Å). N2 has 6 Mo at 2.14 to 2.24 Å.", "Formation energy: −0.251 eV per atom, from bcc Mo (space group Im-3m) and N₂ molecules.", "Magnetism: no moments. No lower state came from starting with parallel spins.", "Band gap (revPBE): none, so it is a metal. The density of states at the Fermi level, averaged over about 0.1 eV, is 0.37 per eV per atom."]}, "run_times": {"this_calculation": ["revPBE single point, 4 runs (16 atoms): from 6 s (6×6×6 k-mesh, light settings) to 12 s (6×6×6 k-mesh, spin-polarised, light settings) on 4 vCPUs (AMD EPYC), summing to 36 s.", "revPBE relaxation (16 atoms, 7×7×7 k-mesh, 9 steps): 22 s on 4 vCPUs (AMD EPYC).", "revPBE relaxation (16 atoms, 9×9×9 k-mesh, 5 steps): 11 s on 16 vCPUs (AMD EPYC).", "revPBE single point with band energies (16 atoms, 7×7×7 k-mesh, bands at 133 k-points): 8 s on 16 vCPUs (AMD EPYC).", "Together these used 8.9 vCPU-minutes."]}}